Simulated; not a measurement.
{"formula": "Ba3PbSn2O9", "space_group": "P-3m1", "property": "band gap", "method": {"name": "HSE06, without phonons or spin–orbit coupling, but for the values that name the coupling", "program": "dft", "known_error": "In our tests on 31 oxides and halides of Zn, Cd, Ga, In, Ge, Sn or Sb, HSE06's gap was nearly always narrower than the measured one, by 0.55 eV on average."}, "notes": ["The change that spin–orbit coupling makes to the gap is from HSE06 made self-consistent with it."], "structure": {"cell": {"a": 5.914, "c": 7.248}, "sites": [["Ba", "1a", 0, 0, 0], ["Ba", "2d", "1/3", "2/3", 0.3346], ["Pb", "1b", 0, 0, 0.5], ["Sn", "2d", "1/3", "2/3", 0.8391], ["O", "3e", 0.5, 0, 0], ["O", "6i", 0.1706, 0.8294, 0.6727]], "relaxed_in": "r²SCAN", "starting_structure": "a calculated one from the Alexandria database"}, "values": {"band_gap_eV": 1.33, "gap_type": "indirect", "valence_top_at": "A", "conduction_bottom_at": "Γ", "least_direct_gap_eV": 1.55, "least_direct_gap_at": "Γ", "band_gap_with_spin_orbit_eV": 1.35, "least_direct_gap_with_spin_orbit_eV": 1.54}, "ground_state": {"method": "r²SCAN", "program": "dft", "energy_above_hull_meV_per_atom": 9, "band_gap_eV": 0.41, "band_gap_with_spin_orbit_eV": 0.43, "magnetic_order": "none"}, "notes_on_the_results": {"notes": ["The coupling changes the ground state's gap by at most a third, and on average narrows its direct gaps by under a third of the least one, so the bands are taken not to be inverted by it."]}, "run_times": {"this_property": ["HSE06 single point with band energies (15 atoms, 100 k-points, bands at 3 k-points): 67 s on 16 vCPUs (Intel Xeon).", "HSE06 single point (15 atoms, 72 k-points): 24 s on 16 vCPUs (Intel Xeon).", "HSE06+SOC single point (15 atoms, 72 k-points): 3.2 min on 16 vCPUs (Intel Xeon).", "Together these used 76 vCPU-minutes."]}}